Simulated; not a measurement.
{"formula": "TiGeSi", "space_group": "Fdd2", "property": "electric field gradients and quadrupole couplings", "method": {"name": "r²SCAN", "program": "dft", "known_error": "In our tests on 74 crystals, 83 quadrupole couplings of various elements lay typically 10% from the measured ones, and within 25% four times in five, though small ones can be far off."}, "notes": ["The gradients are for atoms at rest. Vzz is the tensor's principal value of largest size. A coupling is the size of eQVzz/h, for the isotope's tabulated quadrupole moment Q (Stone, IAEA, INDC(NDS)-0833, 2021)."], "caution": "Some of these results are doubtful; see the notes after them.", "values": {"sites": {"Ti": {"Vzz_1e21_V_per_m2": -1.5, "asymmetry": 0.87, "Vzz_axis": "at 22° to its shortest bond (to Si)", "isotope": "49Ti", "quadrupole_coupling_size_MHz": 8.96, "highest_NQR_line_MHz": 1.76}, "Ge": {"Vzz_1e21_V_per_m2": -9.18, "asymmetry": 0.23, "isotope": "73Ge", "quadrupole_coupling_size_MHz": 43.5, "highest_NQR_line_MHz": 7.22}, "Si": {"Vzz_1e21_V_per_m2": -3.81, "asymmetry": 0.38}}}, "structure": {"cell": {"a": 4.905, "b": 8.64, "c": 8.43}, "sites": [["Ti", "8a", 0, 0, 0], ["Ge", "8a", 0, 0, 0.337], ["Si", "8a", 0, 0, 0.6669]], "relaxed_in": "r²SCAN", "starting_structure": "a calculated one from the Alexandria database"}, "ground_state": {"method": "r²SCAN", "program": "dft", "energy_above_hull_meV_per_atom": 97, "magnetic_order": "none"}, "notes_on_the_results": {"notes": ["At Ge and Si, a coarser mesh of k-points may change the gradient by up to a quarter, or by 0.04 × 10²¹ V/m² where it is small.", "Where the asymmetry is near 1, Vzz's sign and axis say little.", "The remaining notes are on the crystal's structure and ground state.", "Another structure of this formula, one from Alexandria in space group Cmcm, lies 42 meV per atom below the crystal."]}, "run_times": {"this_property": ["r²SCAN single point with electric field gradients (6 atoms, 17×17×17 k-mesh): 21 s on 16 vCPUs (AMD EPYC).", "r²SCAN single point with electric field gradients (6 atoms, 13×13×13 k-mesh): 37 s on 4 vCPUs (AMD EPYC).", "Together these used 8.1 vCPU-minutes."]}}